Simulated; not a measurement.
{"formula": "GaNbO4", "space_group": "Pnc2", "property": "relaxed structure and formation energy", "method": {"name": "r²SCAN", "program": "dft", "known_error": "On oxides and halides in our tests, it missed measured formation enthalpies by 0.07 eV per atom and volumes by 1% on average. Its competing phases and elements may have used any of our builds. Put on one zero, their energies agreed within 0.13 meV per atom in nine of ten, but about one magnetic run in fifty ended in another state."}, "notes": ["A learned potential took the relaxation's first steps, and DFT finished it. No distortion of lower symmetry was looked for, except any that an order of spins or orbitals brings, so the crystal may be unstable against one.", "The hull is built from a list of measured and predicted phases of these elements, in the same method. Most of those were relaxed by a learned potential and then loosely by DFT, which in a few left the potential's cell as it was.", "In our tests the cohesive energies of 22 transition metals missed by 0.4 eV per atom on average, and a compound carries its elements' errors in proportion.", "A label such as O1 counts that element's sites, in the structure's order.", "The formation energy is relative to α-Ga, bcc Nb and O₂ molecules.", "In a wide-gap oxide of Ti, V, Nb, Ta, Mo or W, the gap in r²SCAN is typically 0 to 15% below the measured edge of absorption, by our tests."], "structure": {"cell": {"a": 4.913, "b": 4.657, "c": 5.58}, "sites": [["Ga", "2a", 0, 0, 0], ["Nb", "2b", 0.5, 0, 0.3658], ["O", "4c", 0.1809, 0.2295, 0.2783], ["O", "4c", 0.3248, 0.7241, 0.5569]], "relaxed_in": "r²SCAN", "before_relaxation": {"source": "a calculated one from the Alexandria database", "space_group": "Pnc2", "cell": {"a": 4.987, "b": 4.718, "c": 5.675}, "sites": [["Ga", "2a", 0, 0, 0], ["Nb", "2b", 0.5, 0, 0.3655], ["O", "4c", 0.1804, 0.2287, 0.2781], ["O", "4c", 0.3251, 0.7236, 0.5567]]}}, "values": {"formation_energy_eV_per_atom": -2.543, "energy_above_hull_meV_per_atom": 22, "cohesive_energy_eV_per_atom": 5.98, "band_gap_eV": 3.6, "gap_is_direct": false, "least_direct_gap_eV": 3.69, "density_g_per_cm3": 5.89, "volume_Å3_per_atom": 10.64, "magnetic_order": "none", "dimensions_of_bonding": 3, "is_polar": true, "nearest_neighbours_Å": {"Nb–O": 1.88, "Ga–O": 1.93}, "neighbours": {"Ga": "6 O (2 at 1.93, 2 at 1.98 and 2 at 2.08 Å) [GaO₆ octahedron, angles 79 to 103°]", "Nb": "6 O (2 at 1.88, 2 at 1.96 and 2 at 2.19 Å) [NbO₆ octahedron, uneven bonds, angles 75 to 111°]", "O1": "1 Nb at 1.96 Å and 2 Ga at 1.98 and 2.08 Å", "O2": "2 Nb at 1.88 and 2.19 Å and 1 Ga at 1.93 Å"}, "shortest_distances_of_other_pairs_Å": {"Ga–Nb": 3.19, "Ga–Ga": 3.63, "Nb–Nb": 3.63}, "lowest_mixture_of_other_formulas": [{"formula": "Nb2O5", "space_group": "C2/c", "share_of_atoms": 0.583, "formation_energy_eV_per_atom": -2.889, "structure_is_from": "the Materials Project"}, {"formula": "Ga2O3", "space_group": "C2/m", "share_of_atoms": 0.417, "formation_energy_eV_per_atom": -2.087, "structure_is_from": "the Materials Project"}], "energy_above_that_mixture_meV_per_atom": 11}, "measured": ["Measured on NbGaO4 (C2): volume 12.59 Å³/atom (diffraction)."], "notes_on_the_results": {"notes": ["Through its 6 O, Ga shares edges with 2 Nb, and corners with 4 Ga (Ga–O–Ga 127°) and 4 Nb. Through its 6 O, Nb shares edges with 2 Ga, and corners with 4 Ga and 4 Nb (Nb–O–Nb 126°).", "The crystal lies 22 meV per atom above another structure of this formula, one from the Materials Project in space group C2/m. That structure has a formation energy of −2.566 eV per atom and 12.5 Å³ per atom, and is listed with 12 atoms in its primitive cell. On its own mesh of k-points, that structure's gap is 4.1 eV in r²SCAN. The Materials Project or the COD lists a sample in that space group.", "No moments survive from a start with parallel spins.", "The band gap is indirect, from a point near k = (0.11, 0, 0) to a point near k = (0.3, 0.1, 0.5). The least direct gap lies at a point near k = (0.17, 0.29, 0). Here k is in the reciprocal axes of the conventional cell."]}, "run_times": {"relaxation_and_ground_state": ["The learned potential PET-MAD, first guess at the structure, which DFT may not use (12 atoms): 16 s on 4 vCPUs (AMD EPYC).", "r²SCAN single point, 2 runs (12 atoms): 12 s (72 k-points, spin-polarised) and 15 s (300 k-points) on 4 vCPUs (AMD EPYC).", "r²SCAN relaxation (12 atoms, 72 k-points, 5 steps): 12 s on 4 vCPUs (AMD EPYC).", "r²SCAN single point with band energies, 3 runs (12 atoms, 72 k-points): from 9 s (bands at 10 k-points) to 20 s (bands at 115 k-points) on 4 vCPUs (AMD EPYC), summing to 41 s.", "Together these used 6.4 vCPU-minutes."]}}